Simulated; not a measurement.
{"formula": "KAlGeSe3", "space_group": "P2_1/m", "property": "relaxed structure and formation energy", "method": {"name": "r²SCAN+rVV10", "program": "dft"}, "notes": ["A learned potential took the relaxation's first steps, and DFT finished it. No distortion of lower symmetry was looked for, except any that an order of spins or orbitals brings, so the crystal may be unstable against one.", "The hull is built from a list of measured and predicted phases of these elements, in the same method. Most of those were relaxed by a learned potential and then loosely by DFT, which in a few left the potential's cell as it was.", "A label such as Se1 counts that element's sites, in the structure's order.", "The formation energy is relative to bcc K, fcc Al, diamond Ge and trigonal Se.", "Our list of phases has no other structure of this formula, so none was compared."], "caution": "Some of these results are doubtful; see the notes after them.", "values": {"formation_energy_eV_per_atom": -0.905, "energy_above_hull_meV_per_atom": 71, "cohesive_energy_eV_per_atom": 3.71, "band_gap_eV": 0.89, "gap_is_direct": false, "least_direct_gap_eV": 1.17, "density_g_per_cm3": 4.12, "volume_Å3_per_atom": 25.23, "magnetic_order": "none", "dimensions_of_bonding": 3, "is_polar": false, "nearest_neighbours_Å": {"Ge–Se": 2.43, "Al–Se": 2.51, "K–Se": 3.26}, "neighbours": {"K": "7 Se at 3.26 to 3.65 Å and 1 Ge at 3.34 Å", "Al": "6 Se at 2.51 to 2.64 Å [AlSe₆ octahedron, angles 87 to 95°]", "Ge": "3 Se (1 at 2.43 and 2 at 2.56 Å) and 2 Ge at 2.77 Å [GeSe₃, with angles of 95°]", "Se1": "1 Ge at 2.43 Å, 2 Al at 2.63 Å and 2 K at 3.41 Å", "Se2": "3 Al (1 at 2.51 and 2 at 2.56 Å) and 2 K at 3.26 Å", "Se3": "2 Ge at 2.56 Å, 1 Al at 2.64 Å and 3 K (1 at 3.36 and 2 at 3.65 Å)"}, "shortest_distances_of_other_pairs_Å": {"Al–Ge": 3.56, "Al–Al": 3.59, "K–K": 3.77, "K–Al": 3.95}, "lowest_mixture_of_other_formulas": [{"formula": "KAlSe2", "space_group": "C2/c", "share_of_atoms": 0.667, "formation_energy_eV_per_atom": -1.342, "structure_is_from": "the Materials Project"}, {"formula": "GeSe", "space_group": "R-3m", "share_of_atoms": 0.333, "formation_energy_eV_per_atom": -0.242, "structure_is_from": "Alexandria"}], "energy_above_that_mixture_meV_per_atom": 71}, "structure": {"cell": {"a": 8.322, "b": 3.77, "c": 10.333, "beta": 110.93}, "sites": [["K", "2e", 0.2198, 0.25, 0.2642], ["Al", "2e", 0.6244, 0.25, 0.1501], ["Ge", "2e", 0.1283, 0.25, 0.5536], ["Se", "2e", 0.1407, 0.25, 0.7925], ["Se", "2e", 0.5968, 0.25, 0.9003], ["Se", "2e", 0.6513, 0.25, 0.4123]], "relaxed_in": "r²SCAN+rVV10", "before_relaxation": {"source": "a calculated one from the Open Quantum Materials Database", "space_group": "P2_1/m", "cell": {"a": 8.471, "b": 3.824, "c": 10.571, "beta": 111.08}, "sites": [["K", "2e", 0.2223, 0.25, 0.2634], ["Al", "2e", 0.6257, 0.25, 0.148], ["Ge", "2e", 0.1302, 0.25, 0.5576], ["Se", "2e", 0.1405, 0.25, 0.7944], ["Se", "2e", 0.5943, 0.25, 0.9009], ["Se", "2e", 0.6514, 0.25, 0.4053]]}}, "notes_on_the_results": {"notes": ["Through its 6 Se, Al shares edges with 4 Al and 2 Ge. Through its 3 Se, Ge shares edges with 2 Al, and corners with 2 Ge (Ge–Se–Ge 95°). That count leaves out K.", "The GeSe in the mixture lies 29 meV per atom below a measured form, which is in space group Pnma (COD 1528768).", "No moments survive from a start with parallel spins.", "The band gap is indirect, from a point near k = (0.49, 0.1, 0.01) to the zone-boundary point k = (0.5, 0, 0). At their nearest, the two edges' k-points lie 0.17 Å⁻¹ apart. The least direct gap lies at the zone-boundary point k = (0.5, 0, 0). Here k is in the reciprocal axes of the conventional cell.", "At its size, the gap in r²SCAN+rVV10 is typically 20 to 40% too narrow, by our tests, and can be under half the real one."], "on_the_method": {"known_error": "On compounds with a large volume per atom in our tests, it missed measured formation enthalpies by 0.06 eV per atom and volumes by 1.7% on average. Its competing phases and elements may have used any of our builds. Put on one zero, their energies agreed within 0.13 meV per atom in nine of ten, but about one magnetic run in fifty ended in another state."}}, "run_times": {"relaxation_and_ground_state": ["The learned potential PET-MAD, first guess at the structure, which DFT may not use (12 atoms): 17 s on 4 vCPUs (AMD EPYC).", "r²SCAN+rVV10 single point (12 atoms, 36 k-points, spin-polarised): 32 s on 4 vCPUs (Intel Xeon).", "r²SCAN+rVV10 single point (12 atoms, 120 k-points): 11 s on 16 vCPUs (Intel Xeon).", "r²SCAN+rVV10 relaxation (12 atoms, 36 k-points, 6 steps): 19 s on 16 vCPUs (Intel Xeon).", "r²SCAN+rVV10 single point with band energies, 4 runs (12 atoms, 72 k-points): from 8 s (bands at 15 k-points) to 17 s (bands at 149 k-points) on 16 vCPUs (Intel Xeon), summing to 51 s.", "Together these used 25 vCPU-minutes."]}}